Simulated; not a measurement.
{"formula": "Cr2BrCl3", "space_group": "Pm", "property": "relaxed structure and formation energy", "method": {"name": "r²SCAN+U+rVV10 (U = 1 eV on Cr)", "program": "dft", "known_error": "On oxides and halides with a U in our tests, it missed measured formation enthalpies by 0.03 eV per atom and volumes by 2% on average. Its competing phases and elements may have used any of our builds. Put on one zero, their energies agreed within 0.13 meV per atom in nine of ten, but about one magnetic run in fifty ended in another state."}, "notes": ["A learned potential took the relaxation's first steps, and DFT finished it. No distortion of lower symmetry was looked for, except any that an order of spins or orbitals brings, so the crystal may be unstable against one.", "The hull is built from a list of measured and predicted phases of these elements, in the same method. Most of those were relaxed by a learned potential and then loosely by DFT, which in a few left the potential's cell as it was.", "The energies of the metals with a U, and of O₂, F₂ and Cl₂, each have a shift that is fitted to measured formation enthalpies.", "A label such as Cr1 counts that element's sites, in the structure's order.", "The formation energy is relative to Cr's fitted energy, solid Br₂ and Cl₂'s fitted energy.", "Our list of phases has no other structure of this formula, so none was compared.", "Its gap is called direct or indirect in the zone of the magnetic cell, which is twice as large as the crystal's primitive cell and folds its bands.", "In our tests on five chlorides and bromides, the gap in r²SCAN with a U was up to 1.5 eV too narrow.", "r²SCAN+U+rVV10 can choose the wrong magnetic order, or give one to a crystal that really has none."], "caution": "Some of these results are doubtful; see the notes after them.", "values": {"formation_energy_eV_per_atom": -1.247, "energy_above_hull_meV_per_atom": 5, "band_gap_eV": 1.53, "gap_is_direct": false, "least_direct_gap_eV": 1.57, "density_g_per_cm3": 3.38, "volume_Å3_per_atom": 23.79, "magnetic_order": "antiferromagnetic", "kind_of_order_is_decided_in_this_method": true, "net_moment_μB_per_formula_unit": 0.0, "dimensions_of_bonding": 2, "is_polar": true, "nearest_neighbours_Å": {"Cr–Cl": 2.4, "Cr–Br": 2.52}, "neighbours": {"Cr1": "5 Cl (4 at 2.40 and 1 at 2.91 Å) and 1 Br at 2.96 Å [CrCl₅Br octahedron, uneven bonds, angles 87 to 93°]", "Cr2": "4 Cl (2 at 2.40, 1 at 2.86 and 1 at 2.89 Å) and 2 Br at 2.52 Å [CrCl₄Br₂ octahedron, uneven bonds]", "Br": "3 Cr (2 at 2.52 and 1 at 2.96 Å, the nearest two 88° apart)", "Cl1": "3 Cr (2 at 2.40 and 1 at 2.91 Å, the nearest two 93° apart)", "Cl2": "3 Cr (2 at 2.40 and 1 at 2.86 Å, the nearest two 93° apart)", "Cl3": "3 Cr (2 at 2.40 and 1 at 2.89 Å, the nearest two 93° apart)"}, "shortest_distances_of_other_pairs_Å": {"Cr–Cr": 3.49}, "lowest_mixture_of_other_formulas": [{"formula": "CrCl2", "space_group": "Cmc2_1", "share_of_atoms": 0.75, "formation_energy_eV_per_atom": -1.348, "structure_is_by_analogy": true}, {"formula": "CrBr2", "space_group": "C2/m", "share_of_atoms": 0.25, "formation_energy_eV_per_atom": -0.964, "structure_is_from": "the Materials Project"}], "energy_above_that_mixture_meV_per_atom": 5}, "structure": {"cell": {"a": 6.615, "b": 3.492, "c": 7.142, "beta": 120.11}, "sites": [["Cr", "1a", 0, 0, 0], ["Cr", "1b", 0.5008, 0.5, 0.5061], ["Br", "1a", 0.5168, 0, 0.2586], ["Cl", "1a", 0.4937, 0, 0.7333], ["Cl", "1b", 0.9997, 0.5, 0.7684], ["Cl", "1b", 0.9993, 0.5, 0.2312]], "relaxed_in": "r²SCAN+U+rVV10 (U = 1 eV on Cr)", "before_relaxation": {"source": "a calculated one from the Open Quantum Materials Database", "space_group": "Pm", "cell": {"a": 6.958, "b": 3.492, "c": 7.166, "beta": 118.43}, "sites": [["Cr", "1a", 0, 0, 0], ["Cr", "1b", 0.4963, 0.5, 0.5068], ["Br", "1a", 0.501, 0, 0.2565], ["Cl", "1a", 0.4943, 0, 0.7302], ["Cl", "1b", 0.9911, 0.5, 0.769], ["Cl", "1b", 0.9974, 0.5, 0.2257]]}}, "notes_on_the_results": {"notes": ["Through its 1 Br and 5 Cl, Cr1 shares edges with 6 Cr. Through its 2 Br and 4 Cl, Cr2 shares edges with 6 Cr.", "The strongest bonds, judged by their lengths, form layers, and the shortest contact between those is Br–Cl at 3.68 Å.", "The CrCl₂ in the mixture lies 2 meV per atom below a measured form, which is in space group Pnnm (COD 2310476).", "In its magnetic order, a distortion strains the crystal by up to 0.5%, which is averaged out in the structure that is given.", "Occupations of the d shells' natural orbitals, out of 1 for each spin, with U = 1 eV on Cr: Cr1, majority 0.99 × 3, 0.98, 0.28 and minority 0.18, 0.08, 0.05, 0.04 × 2; Cr2, majority 0.99 × 3, 0.98, 0.30 and minority 0.18, 0.08, 0.05, 0.04 × 2.", "The electrons with a U may settle in several states, and this is the lowest that a search found in this cell."]}, "run_times": {"relaxation_and_ground_state": ["The learned potential PET-OMat, first guess at the structure, which DFT may not use (6 atoms): 7 s on 4 vCPUs (AMD EPYC).", "r²SCAN+U+rVV10 single point, 16 runs (spin-polarised): from 11 s (6 atoms, 64 k-points, light settings) to 21 s (12 atoms, 32 k-points, light settings) on 4 vCPUs (Intel Xeon), summing to 4.4 min.", "r²SCAN+U+rVV10 single point, 6 runs (spin-polarised, light settings): from 4 s (12 atoms, 32 k-points) to 14 s (24 atoms, 18 k-points) on 16 vCPUs, summing to 62 s.", "r²SCAN+U+rVV10 search for the lowest filling of the orbitals, 2 runs (spin-polarised, light settings): 23 s (12 atoms, 12 k-points) and 29 s (6 atoms, 20 k-points) on 4 vCPUs (Intel Xeon).", "r²SCAN+U+rVV10 relaxation, 6 runs (spin-polarised): from 5 s (6 atoms, 64 k-points, 2 steps) to 80 s (12 atoms, 144 k-points, 2 steps) on 16 vCPUs, summing to 2.6 min.", "r²SCAN+U+rVV10 single point with band energies, 2 runs (12 atoms, 144 k-points, spin-polarised): 31 s (bands at 29 k-points) and 60 s (bands at 155 k-points) on 16 vCPUs (Intel Xeon).", "Together these used 1.7 vCPU-hours."]}}